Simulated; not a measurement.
{"formula": "Cr2ZrO8", "space_group": "P-3m1", "property": "relaxed structure and formation energy", "method": {"name": "r²SCAN+rVV10", "program": "dft", "known_error": "On layered crystals in our tests, it missed measured formation enthalpies by 0.08 eV per atom and volumes by 1.9% on average. Its competing phases and elements may have used one too. Put on one zero, their energies agreed within 0.13 meV per atom in nine of ten, but about one magnetic run in fifty ended in another state."}, "notes": ["The hull is built from a list of measured and predicted phases of these elements, in the same method. Most of those were relaxed by a learned potential and then loosely by DFT, which in a few left the potential's cell as it was.", "In our tests the cohesive energies of 22 transition metals missed by 0.4 eV per atom on average, and a compound carries its elements' errors in proportion.", "A label such as O1 counts that element's sites, in the structure's order.", "The gap in r²SCAN+rVV10 is typically 20 to 30% too narrow, by our tests."], "values": {"formation_energy_eV_per_atom": -2.288, "energy_above_hull_meV_per_atom": 0, "cohesive_energy_eV_per_atom": 5.59, "band_gap_eV": 2.29, "gap_is_direct": false, "least_direct_gap_eV": 2.44, "density_g_per_cm3": 3.57, "volume_Å3_per_atom": 13.68, "magnetic_order": "none", "dimensions_of_bonding": 2, "is_polar": false, "nearest_neighbours_Å": {"Cr–O": 1.57, "Zr–O": 2.08}, "neighbours": {"Cr": "4 O (1 at 1.57 and 3 at 1.66 Å) [CrO₄ tetrahedron]", "Zr": "6 O at 2.08 Å [ZrO₆ octahedron]", "O1": "1 Cr at 1.57 Å", "O2": "1 Cr at 1.66 Å and 1 Zr at 2.08 Å (Cr–O–Zr 164°)"}, "shortest_distances_of_other_pairs_Å": {"Cr–Zr": 3.7, "Cr–Cr": 3.83}, "lowest_mixture_of_other_formulas": [{"formula": "CrO2", "space_group": "P4_2/mnm", "share_of_atoms": 0.545, "formation_energy_eV_per_atom": -2.245, "structure_is_from": "the Materials Project"}, {"formula": "ZrO2", "space_group": "P2_1/c", "share_of_atoms": 0.273, "formation_energy_eV_per_atom": -3.802, "structure_is_from": "the Materials Project"}, {"formula": "O2", "space_group": "C2/m", "share_of_atoms": 0.182, "formation_energy_eV_per_atom": -0.068, "structure_is_from": "the Materials Project"}], "energy_above_that_mixture_meV_per_atom": -14}, "structure": {"cell": {"a": 5.708, "c": 5.334}, "sites": [["Cr", "2d", "1/3", "2/3", 0.3172], ["Zr", "1a", 0, 0, 0], ["O", "2d", "1/3", "2/3", 0.6112], ["O", "6i", 0.1739, 0.8261, 0.2183]], "relaxed_in": "r²SCAN+rVV10", "before_relaxation": {"source": "a guess, made by putting other elements into another crystal's structure, and relaxing or resizing it with learned potentials", "space_group": "P-3m1", "cell": {"a": 5.654, "c": 6.058}, "sites": [["Cr", "2d", "1/3", "2/3", 0.2905], ["Zr", "1a", 0, 0, 0], ["O", "2d", "1/3", "2/3", 0.5516], ["O", "6i", 0.1733, 0.8267, 0.1972]]}}, "notes_on_the_results": {"notes": ["DFT reaches this structure both by itself and after a learned potential has taken the relaxation's first steps. No distortion of lower symmetry was looked for, except any that an order of spins or orbitals brings, so the crystal may be unstable against one.", "Through its 4 O, Cr shares corners with 3 Zr. Through its 6 O, Zr shares corners with 6 Cr.", "The strongest bonds, judged by their lengths, form layers, and the shortest contact between those is O–O at 3.00 Å.", "The formation energy is relative to antiferromagnetic bcc Cr, ω-Zr (lower in r²SCAN+rVV10 than its usual form) and O₂ molecules.", "Another structure of this formula, one built by analogy with a form of ZrMo₂O₈, in space group Pmn2_1, lies 17 meV per atom above the crystal.", "No lower state came from starting with parallel or opposed spins.", "The band gap is indirect, from a point near k = (0, 0.27, 0.16) to A. The least direct gap lies at A. Here k is in the reciprocal axes of the conventional cell."]}, "run_times": {"relaxation_and_ground_state": ["The learned potential PET-OMat, first guess at the structure, which DFT may not use (11 atoms): 13 s on 4 vCPUs (AMD EPYC).", "r²SCAN+rVV10 single point, 7 runs (11 atoms): from 4 s (48 k-points, light settings) to 10 s (144 k-points, spin-polarised, light settings) on 4 vCPUs (AMD EPYC), summing to 57 s.", "r²SCAN+rVV10 single point, 3 runs (22 atoms, spin-polarised, light settings): from 7 s (75 k-points) to 11 s (72 k-points) on 16 vCPUs (AMD EPYC), summing to 26 s.", "r²SCAN+rVV10 relaxation, 4 runs (11 atoms): from 6 s (80 k-points, 2 steps) to 14 s (4×4×4 k-mesh, 11 steps) on 4 vCPUs (AMD EPYC), summing to 38 s.", "r²SCAN+rVV10 relaxation (11 atoms, 336 k-points, 2 steps): 5 s on 16 vCPUs (AMD EPYC).", "r²SCAN+rVV10 single point with band energies, 3 runs (11 atoms, 80 k-points): from 5 s (bands at 11 k-points) to 7 s (bands at 76 k-points) on 4 vCPUs (AMD EPYC), summing to 18 s.", "Together these used 17 vCPU-minutes."]}}